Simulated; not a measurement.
{"formula": "CaBe(PO4)F", "space_group": "P2_1/c", "property": "orbital make-up of the electronic states", "method": {"name": "r²SCAN, with Löwdin's projections of the states", "program": "our DFT code", "known_error": "In our tests on 61 crystals, our DFT code and VASP agreed within 0.05 eV on a centre and 1 point on a share nine times in ten, but another choice of orbitals often changes a share by 10 to 60% of itself, and typically moves a centre by 0.1 eV, or by 0.3 for an early metal's d and 0.7 for a metal's p."}, "notes": ["Our DFT code projects the states on free atoms' orbitals, made orthogonal by Löwdin's method, and our own script averages over energy, so counts and shares are approximate.", "A shell's centre is the mean energy of the middle 80% of its filled states, over all its element's atoms, and its marks are the means around their 10% and 90% points. Its count includes its share of the bonds, so a formally empty shell has one too.", "What a shell has below the lowest energy that is counted, as in the 2s bands of N, O and F, is left out, so its count can be short.", "Energies are from the valence-band top, and states are counted down to −12 eV. A shell may have gaps between its marks, so its centre is a mean and needn't be a level. Weight in a distant band can pull a mark far out, and the centre too.", "The shares of the highest filled and the lowest empty state are means over any states that are degenerate with them. Those within 0.3 eV can differ, since a flatter band nearby can outweigh that state.", "The empty d shell of Ca is projected on for the shares, and not for the counts.", "The d shell of Ca is wide enough to take in part of the neighbours' states, so its weight in the filled states can be too high.", "The remaining notes are on the crystal's structure and ground state.", "The gap in r²SCAN is typically 20 to 30% too narrow, by our tests."], "caution": "Some of these results are doubtful; see the notes after them.", "values": {"filled_shells": {"P 3p": {"electrons_per_atom": 1.1, "centre_eV": -4.93, "lower_mark_eV": -6.2, "upper_mark_eV": -2.8}, "O 2p": {"electrons_per_atom": 5.1, "centre_eV": -2.53, "lower_mark_eV": -6.0, "upper_mark_eV": -0.3}, "F 2p": {"electrons_per_atom": 5.7, "centre_eV": -3.27, "lower_mark_eV": -4.6, "upper_mark_eV": -1.7}}, "shares_within_0.3_eV_of_the_valence_band_top_percent": {"O 2p": 95, "Ca 3d": 1, "F 2p": 1, "the rest": 2}, "shares_within_0.3_eV_of_the_conduction_band_bottom_percent": {"Ca 3d": 28, "O 2p": 3, "P 3p": 1, "F 2p": 1, "the rest": 67}, "shares_of_the_highest_filled_state_percent": {"O 2p": 96, "F 2p": 2, "Ca 3d": 1, "the rest": 1}, "shares_of_the_lowest_empty_state_percent": {"Ca 3d": 19, "O 2p": 2, "P 3p": 1, "the rest": 78}}, "structure": {"cell": {"a": 4.741, "b": 7.668, "c": 9.728, "beta": 91.18}, "sites": [["Ca", "4e", 0.0041, 0.1113, 0.1704], ["Be", "4e", 0.4552, 0.0864, 0.6618], ["P", "4e", 0.4757, 0.7293, 0.5813], ["O", "4e", 0.2464, 0.601, 0.5395], ["O", "4e", 0.3179, 0.1546, 0.8067], ["O", "4e", 0.3394, 0.6079, 0.1464], ["O", "4e", 0.348, 0.2178, 0.5434], ["F", "4e", 0.2158, 0.5937, 0.8255]], "relaxed_in": "r²SCAN", "starting_structure": "a calculated one from the Materials Project"}, "ground_state": {"method": "r²SCAN", "program": "our DFT code", "energy_above_hull_meV_per_atom": 0, "magnetic_order": "none"}, "notes_on_the_results": {"notes": ["The rest of the states lies in shells that aren't named, such as most elements' outer s, or in no orbital, as between the atoms. At the conduction-band bottom it is so large that the named shells are a poor description. Most metals' empty p shells aren't projected on, so their neighbours' counts and shares take in part of that weight."]}, "run_times": {"this_property": ["Our DFT code, r²SCAN single point with density of states, 2 runs (32 atoms, 72 k-points, 576-point k-mesh for the density of states): 58 to 61 s each on 16 vCPUs (AMD EPYC).", "Of these, the runs added for the analysis of the shells (methods run: r²SCAN) used 15 vCPU-minutes.", "Of these, the runs added for the analysis of the band edges (methods run: r²SCAN) used 16 vCPU-minutes.", "A calculation may also rest on runs that weren't added for it."]}}